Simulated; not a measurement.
{"material": "amorphous SiO₂/largely crystalline HfO₂ with an oxide layer of 50% Al and 50% Ge", "family": "dipole layers between amorphous silica and largely crystalline hafnia", "design": {"dopant": "Ge", "codopant": "Al", "share": 50}, "added_cations_1e14_per_cm2": {"Al": 3.63, "Ge": 3.63}, "method": "Learned potentials made this structure. NEP89 quenched the two films, and PET-MAD relaxed them, and then, with every mass set to 25 u, melted the middle of the stack at 5000 K, held it at 3200 K for 4.5 ps, cooled it to 1400 K in 9 ps and then to 100 K, and relaxed it. r²SCAN at 500 eV (PAW, Γ point, dipole correction) then relaxed it for up to 12 steps, towards 0.12 eV/Å. Atoms tagged 0 stayed where the potentials put them, and those tagged 2 moved as one body. The undoped stacks' and crystalline oxides' values were calculated beforehand in the DFT code, with the same PAW files. A threshold shift is the vacuum step of a blank, which is the same stack with a layer of HfO₂, less this stack's.", "check_against_measurements": "This method missed its check: for six elements, differences between mean shifts were 0.32 V off, where 0.25 was allowed and predicting no change gives 0.44. That supports a large change's direction, and not its size. The other quantities are unchecked. Measured with Al alone, in other stacks: +40 mV for each 10¹⁴/cm² (Suarez-Segovia et al., IEEE Electron Device Letters), and +0.12 V for 0.56 nm of its oxide (Zheng et al., IEEE Transactions on Electron Devices, 2022). No measured shift was compared for Ge.", "limits": "There is no silicon channel, gate metal or fixed charge, and the layer was put at the interface by hand. The potentials have no explicit long-range electrostatics. PET-MAD's energies favour large dipoles more than r²SCAN's do, so it probably exaggerates differences between layers. The slab's free faces can set its gap. The melt's height is fixed by an assumed volume for each oxide, which the added thickness mostly repeats.", "note": "This is one small glass. Its step scatters from glass to glass by 0.6 to 1.2 V, depending on the layer, so only the mean of many is a prediction. A state's shares are as the DFT code divides it among the atoms, and another division would give other shares.", "zero_of_the_shifts": "The blank only adds HfO₂ to HfO₂, which should shift nothing, yet its vacuum step lies 0.26 ± 0.05 V from that of the stack with no layer, for an unknown cause. So the zero of these shifts is unsure by about that much, and those from the blank were mostly more negative than the measured ones.", "threshold_shift_of_all_cells_V": {"mean": 0.237, "standard_error": 0.084, "cells": 124, "mean_from_the_stack_with_no_layer": 0.502}, "r2SCAN": {"vacuum_step_hafnia_less_silica_eV": -2.161, "slab_gap_eV": 3.982, "highest_filled_state_shares": {"Si": 0.01, "O": 0.95, "Hf": 0.01, "Al": 0.03, "Ge": 0.01}, "lowest_empty_state_shares": {"Si": 0.01, "O": 0.52, "Hf": 0.32, "Al": 0.01, "Ge": 0.15}, "threshold_shift_V": 0.545, "largest_force_left_eV_per_angstrom": 0.118, "dopants": {"Al": {"effective_coordination_number": 3.84, "oxygen_bond_angstrom": 1.747, "share_of_its_oxygens_on_Si": 0.21, "share_of_its_oxygens_on_Hf": 0.43}, "Ge": {"effective_coordination_number": 3.92, "oxygen_bond_angstrom": 1.757, "share_of_its_oxygens_on_Si": 0.13, "share_of_its_oxygens_on_Hf": 0.53}}, "Si_O_Si_bridges": 45, "oxygens_on_one_Si": 6, "O_O_bonds": 0}, "structure_from_the_learned_potentials": {"cell_angstrom": [10.5, 10.5, 29.0], "elements": "Si O Si O O O O O O Si O O O O Si Si O Si O Si O O O O Si O Si Si O O Si O O Si Si Si O O O Si O Si O O O Si Si Si Si O O O O O O O O O O O Si Si O O Si O O Si O O O O Hf O O O O O O O O O O O Hf Hf Hf O Hf O O O O O Hf Hf O O Hf O Hf O O O Hf O O O O Hf Hf O O Hf O O O O Hf Hf O O Hf Hf O O Hf O O Hf O O O Hf Hf O O O Hf O Hf O Hf O Al O O O Ge O O O Ge O O Al O O O Al O Al Ge Ge O O", "tags": "1110101011001010111000011000011000001001101011011110011011100010000111001111212221121112122211122121222212112221222121112112111221111221122122221111111111111111111111", "positions_angstrom": [[5.033, 10.327, 12.98], [10.407, 0.73, 10.45], [2.361, 8.828, 12.588], [9.895, 1.526, 6.374], [6.728, 2.858, 12.219], [2.95, 8.216, 5.651], [5.267, 10.327, 14.607], [3.954, 6.67, 9.076], [7.723, 9.936, 10.165], [0.188, 0.277, 12.009], [7.539, 0.433, 5.605], [5.524, 9.154, 5.576], [1.783, 7.473, 11.897], [8.316, 4.594, 8.017], [6.87, 8.88, 11.066], [4.426, 3.384, 8.899], [0.453, 1.608, 12.934], [6.988, 5.282, 8.738], [1.392, 2.721, 10.782], [0.412, 2.685, 6.916], [1.203, 8.597, 7.563], [1.874, 0.763, 8.541], [1.94, 2.366, 6.5], [6.367, 6.735, 8.195], [8.29, 6.108, 11.53], [10.326, 4.081, 6.352], [7.068, 9.426, 6.047], [8.041, 10.284, 8.646], [0.317, 2.795, 8.545], [5.642, 8.388, 10.125], [0.406, 3.006, 12.067], [9.375, 7.399, 7.597], [2.1, 6.208, 7.146], [9.219, 7.242, 5.979], [4.06, 9.236, 6.306], [2.875, 1.327, 7.351], [9.308, 3.169, 11.734], [3.12, 4.274, 8.571], [8.546, 5.795, 5.654], [8.102, 3.476, 12.808], [6.394, 9.766, 12.317], [1.636, 7.568, 6.373], [8.057, 10.372, 15.355], [5.764, 4.244, 8.546], [7.494, 5.473, 10.261], [5.093, 2.842, 12.038], [8.265, 1.59, 6.482], [5.13, 7.72, 8.743], [0.713, 6.928, 10.773], [4.62, 2.985, 10.47], [7.719, 7.63, 11.645], [0.289, 7.352, 5.446], [3.415, 0.221, 6.307], [9.911, 6.187, 11.377], [3.933, 9.186, 12.554], [9.588, 9.929, 8.31], [7.985, 5.133, 12.812], [4.642, 1.31, 12.483], [9.614, 9.906, 12.806], [7.849, 1.303, 8.061], [10.303, 8.498, 8.36], [2.657, 5.803, 8.62], [1.502, 5.964, 9.744], [7.112, 9.356, 7.679], [8.732, 4.411, 6.473], [4.313, 8.902, 7.857], [8.168, 8.371, 5.445], [0.914, 1.695, 9.575], [1.628, 10.055, 11.877], [0.096, 8.158, 9.906], [4.19, 2.051, 7.997], [7.878, 3.098, 5.98], [4.074, 10.01, 18.127], [7.768, 3.294, 19.732], [2.487, 5.793, 17.907], [0.266, 5.63, 15.764], [0.737, 4.249, 23.554], [2.948, 3.211, 17.475], [4.239, 4.25, 23.554], [0.738, 9.499, 23.555], [9.49, 1.84, 21.545], [4.172, 3.277, 19.649], [4.86, 2.832, 15.252], [7.739, 9.498, 23.554], [9.339, 1.899, 15.859], [4.368, 4.809, 18.127], [6.233, 7.556, 19.497], [4.24, 9.498, 23.554], [2.464, 7.098, 19.495], [5.989, 9.815, 21.735], [5.987, 1.842, 21.545], [9.49, 9.815, 21.734], [9.646, 0.707, 17.719], [7.946, 8.401, 19.374], [0.985, 4.459, 17.438], [2.488, 8.348, 23.125], [4.235, 7.058, 23.492], [9.929, 7.93, 17.428], [9.49, 3.098, 23.127], [0.728, 3.158, 19.0], [4.239, 5.683, 22.024], [7.741, 4.249, 23.555], [7.741, 7.056, 23.495], [4.24, 1.808, 23.501], [9.606, 7.125, 19.369], [2.488, 4.567, 21.736], [4.328, 0.63, 19.882], [4.206, 8.399, 19.302], [9.49, 4.562, 21.732], [5.989, 3.098, 23.128], [9.49, 8.347, 23.126], [7.607, 0.803, 19.815], [0.739, 7.056, 23.498], [4.24, 0.436, 22.029], [2.483, 7.094, 21.541], [4.231, 5.91, 19.86], [0.74, 1.808, 23.5], [2.317, 0.68, 18.135], [7.78, 4.655, 18.2], [0.634, 9.957, 18.145], [2.491, 1.846, 21.546], [8.685, 2.954, 17.393], [9.267, 1.9, 19.358], [2.489, 3.1, 23.129], [0.571, 0.677, 19.895], [7.742, 5.958, 19.848], [2.441, 2.166, 19.462], [5.99, 4.566, 21.736], [5.99, 7.091, 21.542], [5.95, 2.127, 19.415], [0.88, 8.465, 19.452], [0.829, 5.991, 19.99], [9.747, 5.382, 18.185], [7.74, 0.433, 22.027], [0.738, 5.685, 22.025], [0.45, 3.1, 15.865], [5.765, 9.333, 17.236], [7.739, 1.806, 23.497], [0.74, 0.435, 22.028], [9.445, 7.81, 14.67], [7.741, 5.682, 22.025], [9.492, 7.091, 21.543], [5.989, 8.348, 23.124], [2.49, 9.819, 21.737], [9.404, 9.507, 14.481], [2.852, 0.941, 15.424], [8.004, 5.866, 16.327], [8.505, 2.85, 14.292], [1.944, 9.963, 15.428], [6.012, 3.657, 17.951], [4.946, 1.298, 17.55], [1.995, 8.766, 14.19], [3.859, 2.068, 16.352], [6.03, 6.31, 17.913], [2.596, 4.544, 15.185], [6.328, 6.472, 16.086], [0.85, 4.232, 12.972], [4.994, 5.422, 15.813], [4.471, 4.04, 12.913], [4.22, 4.341, 14.617], [6.579, 7.884, 15.15], [1.006, 4.403, 14.644], [9.508, 6.833, 16.064], [6.471, 9.538, 15.608], [2.331, 9.111, 16.964], [0.203, 10.399, 15.515]]}, "structure_after_r2SCAN": {"cell_angstrom": [10.5, 10.5, 29.0], "elements": "Si O Si O O O O O O Si O O O O Si Si O Si O Si O O O O Si O Si Si O O Si O O Si Si Si O O O Si O Si O O O Si Si Si Si O O O O O O O O O O O Si Si O O Si O O Si O O O O Hf O O O O O O O O O O O Hf Hf Hf O Hf O O O O O Hf Hf O O Hf O Hf O O O Hf O O O O Hf Hf O O Hf O O O O Hf Hf O O Hf Hf O O Hf O O Hf O O O Hf Hf O O O Hf O Hf O Hf O Al O O O Ge O O O Ge O O Al O O O Al O Al Ge Ge O O", "tags": "1110101011001010111000011000011000001001101011011110011011100010000111001111212221121112122211122121222212112221222121112112111221111221122122221111111111111111111111", "positions_angstrom": [[4.963, 10.309, 12.915], [10.372, 0.717, 10.394], [2.325, 8.773, 12.487], [9.895, 1.526, 6.374], [6.647, 2.851, 12.104], [2.95, 8.216, 5.651], [5.141, 10.29, 14.554], [3.954, 6.67, 9.076], [7.708, 9.954, 10.168], [0.106, 0.26, 11.946], [7.539, 0.433, 5.605], [5.524, 9.154, 5.576], [1.791, 7.422, 11.789], [8.316, 4.594, 8.017], [6.856, 8.889, 11.052], [4.426, 3.384, 8.899], [0.316, 1.603, 12.876], [6.98, 5.291, 8.708], [1.384, 2.664, 10.764], [0.412, 2.685, 6.916], [1.203, 8.597, 7.563], [1.874, 0.763, 8.541], [1.94, 2.366, 6.5], [6.355, 6.738, 8.156], [8.255, 6.122, 11.493], [10.326, 4.081, 6.352], [7.068, 9.426, 6.047], [8.041, 10.284, 8.646], [0.317, 2.795, 8.545], [5.64, 8.382, 10.112], [0.304, 2.972, 11.953], [9.375, 7.399, 7.597], [2.1, 6.208, 7.146], [9.219, 7.242, 5.979], [4.06, 9.236, 6.306], [2.875, 1.327, 7.351], [9.217, 3.14, 11.581], [3.12, 4.274, 8.571], [8.546, 5.795, 5.654], [8.025, 3.463, 12.66], [6.354, 9.76, 12.312], [1.636, 7.568, 6.373], [7.947, 10.288, 15.206], [5.764, 4.244, 8.546], [7.456, 5.499, 10.232], [5.021, 2.813, 11.975], [8.265, 1.59, 6.482], [5.127, 7.718, 8.728], [0.676, 6.888, 10.717], [4.566, 2.914, 10.427], [7.707, 7.644, 11.638], [0.289, 7.352, 5.446], [3.415, 0.221, 6.307], [9.872, 6.172, 11.335], [3.881, 9.178, 12.446], [9.588, 9.929, 8.31], [7.936, 5.113, 12.748], [4.574, 1.295, 12.446], [9.492, 9.899, 12.688], [7.849, 1.303, 8.061], [10.303, 8.498, 8.36], [2.657, 5.803, 8.62], [1.455, 5.923, 9.695], [7.112, 9.356, 7.679], [8.732, 4.411, 6.473], [4.313, 8.902, 7.857], [8.168, 8.371, 5.445], [0.903, 1.672, 9.543], [1.545, 10.034, 11.897], [0.074, 8.155, 9.904], [4.19, 2.051, 7.997], [7.878, 3.098, 5.98], [3.926, 9.92, 17.894], [7.614, 3.225, 19.476], [2.347, 5.716, 17.641], [0.115, 5.56, 15.559], [0.583, 4.179, 23.268], [2.796, 3.103, 17.238], [4.084, 4.179, 23.268], [0.584, 9.428, 23.269], [9.336, 1.77, 21.259], [4.035, 3.2, 19.382], [4.707, 2.792, 15.057], [7.584, 9.427, 23.268], [9.225, 1.822, 15.644], [4.227, 4.748, 17.832], [6.081, 7.51, 19.215], [4.085, 9.428, 23.268], [2.314, 7.029, 19.209], [5.835, 9.745, 21.449], [5.833, 1.772, 21.259], [9.335, 9.744, 21.448], [9.49, 0.627, 17.473], [7.808, 8.328, 19.126], [0.835, 4.396, 17.232], [2.333, 8.277, 22.839], [4.081, 6.987, 23.206], [9.741, 7.85, 17.159], [9.335, 3.028, 22.841], [0.579, 3.073, 18.767], [4.085, 5.612, 21.738], [7.586, 4.178, 23.269], [7.587, 6.986, 23.209], [4.086, 1.738, 23.216], [9.445, 7.051, 19.096], [2.334, 4.497, 21.45], [4.157, 0.565, 19.614], [4.036, 8.335, 19.082], [9.335, 4.492, 21.446], [5.835, 3.027, 22.842], [9.335, 8.277, 22.84], [7.452, 0.73, 19.536], [0.584, 6.986, 23.213], [4.086, 0.366, 21.743], [2.329, 7.023, 21.255], [4.082, 5.839, 19.576], [0.585, 1.737, 23.214], [2.166, 0.598, 17.867], [7.62, 4.583, 17.95], [0.476, 9.879, 17.89], [2.336, 1.775, 21.26], [8.544, 2.876, 17.159], [9.116, 1.831, 19.088], [2.334, 3.029, 22.843], [0.415, 0.587, 19.621], [7.57, 5.891, 19.582], [2.308, 2.086, 19.187], [5.836, 4.495, 21.45], [5.835, 7.021, 21.257], [5.802, 2.062, 19.135], [0.712, 8.373, 19.182], [0.69, 5.896, 19.699], [9.572, 5.304, 17.942], [7.586, 0.362, 21.741], [0.584, 5.614, 21.739], [0.322, 3.027, 15.676], [5.696, 9.223, 17.134], [7.584, 1.736, 23.211], [0.586, 0.365, 21.742], [9.295, 7.713, 14.407], [7.587, 5.612, 21.739], [9.338, 7.02, 21.257], [5.834, 8.278, 22.839], [2.336, 9.749, 21.451], [9.271, 9.417, 14.324], [2.705, 0.839, 15.182], [7.844, 5.778, 16.064], [8.394, 2.803, 14.124], [1.853, 9.831, 15.252], [5.866, 3.58, 17.682], [4.812, 1.195, 17.287], [1.978, 8.593, 14.078], [3.703, 1.968, 16.111], [5.891, 6.242, 17.658], [2.442, 4.473, 15.022], [6.18, 6.404, 15.846], [0.721, 4.239, 12.808], [4.82, 5.382, 15.624], [4.38, 4.053, 12.767], [4.057, 4.304, 14.444], [6.433, 7.838, 14.954], [0.863, 4.338, 14.472], [9.34, 6.745, 15.806], [6.37, 9.467, 15.494], [2.231, 8.985, 16.79], [0.112, 10.235, 15.368]]}, "run_times": ["melt and quench of 2 cells with the learned potential PET-MAD, 64 runs (166 atoms): 2,075 to 5,449 s each on 4 vCPUs (AMD EPYC, Intel Xeon).", "r²SCAN relaxation, 128 runs (166 atoms): 101 to 726 s each on 16 vCPUs (AMD EPYC, Intel Xeon).", "HSE06 single point, 4 runs (166 atoms): 355 to 490 s each on 16 vCPUs (AMD EPYC)."]}